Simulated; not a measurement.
{"material": "amorphous SiO₂/largely crystalline HfO₂ with an oxide layer of 75% Sn and 25% Al", "family": "dipole layers between amorphous silica and largely crystalline hafnia", "design": {"dopant": "Sn", "codopant": "Al", "share": 25}, "added_cations_1e14_per_cm2": {"Al": 1.81, "Sn": 5.44}, "method": "Learned potentials made this structure. NEP89 quenched the two films, and PET-MAD relaxed them, and then, with every mass set to 25 u, melted the middle of the stack at 5000 K, held it at 3200 K for 4.5 ps, cooled it to 1400 K in 9 ps and then to 100 K, and relaxed it. r²SCAN at 500 eV (PAW, Γ point, dipole correction) then relaxed it for up to 12 steps, towards 0.12 eV/Å. Atoms tagged 0 stayed where the potentials put them, and those tagged 2 moved as one body. The undoped stacks' and crystalline oxides' values were calculated beforehand in the DFT code, with the same PAW files. A threshold shift is the vacuum step of a blank, which is the same stack with a layer of HfO₂, less this stack's.", "check_against_measurements": "This method missed its check: for six elements, differences between mean shifts were 0.32 V off, where 0.25 was allowed and predicting no change gives 0.44. That supports a large change's direction, and not its size. The other quantities are unchecked. Measured with Al alone, in other stacks: +40 mV for each 10¹⁴/cm² (Suarez-Segovia et al., IEEE Electron Device Letters), and +0.12 V for 0.56 nm of its oxide (Zheng et al., IEEE Transactions on Electron Devices, 2022). No measured shift was compared for Sn.", "limits": "There is no silicon channel, gate metal or fixed charge, and the layer was put at the interface by hand. The potentials have no explicit long-range electrostatics. PET-MAD's energies favour large dipoles more than r²SCAN's do, so it probably exaggerates differences between layers. The slab's free faces can set its gap. The melt's height is fixed by an assumed volume for each oxide, which the added thickness mostly repeats.", "note": "This is one small glass. Its step scatters from glass to glass by 0.6 to 1.2 V, depending on the layer, so only the mean of many is a prediction. A state's shares are as the DFT code divides it among the atoms, and another division would give other shares.", "zero_of_the_shifts": "The blank only adds HfO₂ to HfO₂, which should shift nothing, yet its vacuum step lies 0.26 ± 0.05 V from that of the stack with no layer, for an unknown cause. So the zero of these shifts is unsure by about that much, and those from the blank were mostly more negative than the measured ones.", "threshold_shift_of_all_cells_V": {"mean": 0.015, "standard_error": 0.067, "cells": 117, "mean_from_the_stack_with_no_layer": 0.282}, "r2SCAN": {"vacuum_step_hafnia_less_silica_eV": -0.961, "slab_gap_eV": 2.381, "highest_filled_state_shares": {"O": 0.95, "Si": 0.0, "Hf": 0.05, "Sn": 0.0, "Al": 0.0}, "lowest_empty_state_shares": {"O": 0.61, "Si": 0.02, "Hf": 0.08, "Sn": 0.29, "Al": 0.0}, "threshold_shift_V": -0.421, "largest_force_left_eV_per_angstrom": 0.091, "dopants": {"Al": {"effective_coordination_number": 4.35, "oxygen_bond_angstrom": 1.814, "share_of_its_oxygens_on_Si": 0.44, "share_of_its_oxygens_on_Hf": 0.56}, "Sn": {"effective_coordination_number": 4.92, "oxygen_bond_angstrom": 2.036, "share_of_its_oxygens_on_Si": 0.35, "share_of_its_oxygens_on_Hf": 0.73}}, "Si_O_Si_bridges": 40, "oxygens_on_one_Si": 16, "O_O_bonds": 0}, "structure_from_the_learned_potentials": {"cell_angstrom": [10.5, 10.5, 29.0], "elements": "O O O O O O O O Si O Si O O O Si O Si O O Si O Si O O Si Si Si O O O Si O O O Si O Si O O O Si O O O O O O O O Si Si Si Si O Si O O O O Si O O Si O Si O Si O O O Si Si Hf O O Hf Hf O O O O Hf O O O O O Hf O Hf O O O O Hf O O Hf O Hf O Hf O O O O O O Hf O O O O Hf Hf Hf O Hf O O Hf O O O Hf O Hf O O O Hf Hf O O Hf O Hf O O O Hf O Hf O O O Sn O O O Sn O O O O Sn Sn O Al O O Al O O Sn O Sn", "tags": "00101010110110110010100000011110010101010110100010100010111100111010101121212222121221211112112121121212221122221211212211212212212211211112121111111111111111111111111", "positions_angstrom": [[5.346, 7.885, 5.448], [6.791, 5.822, 5.849], [7.795, 0.064, 10.451], [0.037, 2.566, 6.664], [7.156, 4.812, 9.763], [3.437, 4.273, 8.083], [9.62, 5.391, 13.261], [1.665, 0.792, 5.696], [6.306, 10.07, 14.23], [6.808, 2.253, 9.688], [1.586, 2.216, 6.458], [8.143, 3.27, 11.67], [1.61, 9.297, 10.74], [2.336, 8.826, 7.194], [8.01, 1.219, 9.337], [1.51, 3.244, 9.687], [7.77, 0.373, 6.296], [4.191, 5.452, 5.824], [5.623, 3.548, 11.71], [1.474, 7.513, 7.671], [9.656, 9.852, 12.027], [8.383, 5.905, 6.118], [7.542, 0.557, 7.892], [5.347, 9.317, 7.644], [9.937, 8.491, 5.908], [5.214, 8.133, 8.759], [2.143, 9.734, 5.833], [0.268, 2.879, 11.875], [7.406, 0.255, 13.227], [3.958, 8.503, 9.681], [0.627, 9.134, 12.032], [5.153, 6.782, 7.843], [8.458, 3.424, 7.983], [3.292, 4.472, 12.234], [2.932, 2.97, 8.898], [3.427, 2.021, 12.62], [5.375, 6.476, 6.246], [8.311, 6.648, 11.315], [8.534, 5.994, 7.743], [1.446, 9.722, 13.276], [9.028, 3.075, 6.485], [9.039, 7.707, 13.818], [9.811, 4.518, 9.811], [8.937, 9.77, 5.997], [0.272, 7.516, 11.966], [9.098, 7.178, 5.371], [3.725, 9.862, 5.392], [1.899, 6.135, 6.891], [9.556, 1.818, 9.645], [8.52, 4.809, 8.853], [6.811, 7.325, 11.201], [2.922, 4.879, 6.652], [5.168, 9.394, 6.016], [10.449, 7.977, 7.362], [10.384, 7.85, 19.196], [0.84, 8.941, 5.129], [6.497, 7.841, 9.699], [6.621, 0.277, 15.711], [9.112, 8.725, 19.456], [10.499, 3.063, 10.237], [6.382, 10.398, 5.583], [2.355, 1.893, 7.844], [2.574, 8.019, 10.375], [3.951, 2.621, 10.077], [8.038, 9.975, 11.915], [8.192, 1.866, 5.788], [4.075, 3.14, 11.617], [2.261, 3.598, 5.86], [1.76, 7.196, 9.222], [8.988, 4.465, 5.633], [9.405, 6.85, 12.485], [6.895, 3.494, 10.706], [3.934, 2.527, 23.446], [10.161, 6.353, 18.693], [2.645, 4.28, 23.816], [7.918, 9.214, 16.498], [1.269, 4.279, 22.346], [0.147, 9.53, 22.05], [7.926, 6.022, 21.856], [7.921, 9.524, 21.855], [6.893, 2.524, 17.761], [3.931, 9.527, 23.447], [9.115, 4.729, 16.523], [5.4, 6.028, 22.048], [5.085, 7.777, 23.867], [5.727, 4.735, 16.816], [2.673, 9.528, 21.864], [2.745, 5.858, 15.893], [2.241, 5.419, 17.829], [7.95, 2.38, 19.726], [6.584, 3.939, 20.076], [7.891, 7.776, 23.808], [4.166, 0.75, 16.065], [4.207, 7.031, 16.782], [1.268, 7.78, 22.348], [3.362, 7.89, 19.474], [2.64, 0.778, 23.818], [2.678, 2.054, 16.679], [9.481, 3.625, 19.03], [3.937, 6.027, 23.444], [6.805, 0.737, 20.203], [6.52, 4.279, 22.341], [0.775, 5.918, 15.785], [10.332, 7.78, 23.871], [5.087, 4.278, 23.869], [2.643, 7.78, 23.819], [4.515, 5.698, 19.295], [1.386, 4.325, 20.154], [9.18, 9.527, 23.439], [2.677, 6.031, 21.863], [0.149, 2.53, 22.05], [5.396, 9.53, 22.051], [1.923, 0.303, 17.489], [9.181, 2.528, 23.44], [9.246, 3.408, 13.267], [2.494, 9.727, 19.194], [5.083, 0.779, 23.871], [0.583, 2.389, 19.698], [7.89, 0.78, 23.804], [10.33, 0.778, 23.868], [0.197, 4.738, 17.783], [6.706, 7.556, 17.197], [7.892, 4.281, 23.817], [9.521, 1.196, 19.81], [6.513, 0.779, 22.339], [7.923, 2.536, 21.856], [5.58, 0.755, 17.488], [0.152, 6.03, 22.055], [10.334, 4.277, 23.87], [1.182, 2.867, 17.812], [1.266, 0.779, 22.346], [9.181, 6.026, 23.442], [6.667, 8.55, 14.815], [9.477, 10.492, 16.22], [6.515, 7.779, 22.338], [1.096, 7.642, 20.294], [2.542, 6.047, 19.77], [6.469, 8.143, 20.11], [1.66, 0.745, 20.184], [2.675, 2.525, 21.864], [5.213, 7.794, 18.645], [5.397, 2.53, 22.05], [5.282, 3.998, 18.63], [4.211, 2.353, 18.13], [2.24, 8.71, 15.593], [7.145, 9.999, 18.132], [7.37, 3.846, 16.12], [7.347, 5.675, 14.963], [2.961, 7.198, 11.693], [5.668, 6.448, 11.888], [1.992, 2.986, 13.604], [0.94, 8.684, 18.213], [0.324, 3.308, 14.484], [7.082, 8.68, 12.046], [4.159, 6.269, 14.289], [5.784, 6.788, 15.522], [9.356, 6.343, 15.235], [4.472, 9.83, 18.465], [4.062, 6.13, 12.471], [7.877, 2.819, 14.594], [9.527, 7.934, 16.455], [7.635, 9.562, 19.949], [2.886, 3.845, 15.441], [4.807, 10.002, 13.634], [0.608, 9.487, 16.407], [2.003, 1.316, 14.87], [3.026, 10.157, 14.417]]}, "structure_after_r2SCAN": {"cell_angstrom": [10.5, 10.5, 29.0], "elements": "O O O O O O O O Si O Si O O O Si O Si O O Si O Si O O Si Si Si O O O Si O O O Si O Si O O O Si O O O O O O O O Si Si Si Si O Si O O O O Si O O Si O Si O Si O O O Si Si Hf O O Hf Hf O O O O Hf O O O O O Hf O Hf O O O O Hf O O Hf O Hf O Hf O O O O O O Hf O O O O Hf Hf Hf O Hf O O Hf O O O Hf O Hf O O O Hf Hf O O Hf O Hf O O O Hf O Hf O O O Sn O O O Sn O O O O Sn Sn O Al O O Al O O Sn O Sn", "tags": "00101010110110110010100000011110010101010110100010100010111100111010101121212222121221211112112121121212221122221211212211212212212211211112121111111111111111111111111", "positions_angstrom": [[5.346, 7.885, 5.448], [6.791, 5.822, 5.849], [7.804, 0.088, 10.431], [0.037, 2.566, 6.664], [7.16, 4.822, 9.763], [3.437, 4.273, 8.083], [9.599, 5.508, 13.223], [1.665, 0.792, 5.696], [6.302, 10.229, 14.208], [6.803, 2.266, 9.696], [1.586, 2.216, 6.458], [8.154, 3.296, 11.667], [1.631, 9.356, 10.694], [2.336, 8.826, 7.194], [8.014, 1.244, 9.327], [1.505, 3.258, 9.671], [7.77, 0.373, 6.296], [4.191, 5.452, 5.824], [5.628, 3.575, 11.712], [1.474, 7.513, 7.671], [9.675, 9.944, 12.006], [8.383, 5.905, 6.118], [7.542, 0.557, 7.892], [5.347, 9.317, 7.644], [9.937, 8.491, 5.908], [5.214, 8.133, 8.759], [2.143, 9.734, 5.833], [0.28, 2.955, 11.881], [7.424, 0.359, 13.197], [3.959, 8.501, 9.672], [0.653, 9.238, 11.994], [5.153, 6.782, 7.843], [8.458, 3.424, 7.983], [3.314, 4.545, 12.257], [2.932, 2.97, 8.898], [3.403, 2.113, 12.66], [5.375, 6.476, 6.246], [8.337, 6.747, 11.26], [8.534, 5.994, 7.743], [1.491, 9.867, 13.208], [9.028, 3.075, 6.485], [9.033, 7.846, 13.735], [9.81, 4.54, 9.808], [8.937, 9.77, 5.997], [0.301, 7.618, 11.944], [9.098, 7.178, 5.371], [3.725, 9.862, 5.392], [1.899, 6.135, 6.891], [9.558, 1.843, 9.654], [8.52, 4.809, 8.853], [6.828, 7.4, 11.19], [2.922, 4.879, 6.652], [5.168, 9.394, 6.016], [10.449, 7.977, 7.362], [10.345, 8.1, 19.154], [0.84, 8.941, 5.129], [6.508, 7.888, 9.685], [6.599, 0.465, 15.678], [9.083, 9.002, 19.398], [10.504, 3.09, 10.24], [6.382, 10.398, 5.583], [2.355, 1.893, 7.844], [2.567, 8.05, 10.362], [3.933, 2.65, 10.102], [8.054, 10.042, 11.906], [8.192, 1.866, 5.788], [4.077, 3.19, 11.63], [2.261, 3.598, 5.86], [1.749, 7.21, 9.227], [8.988, 4.465, 5.633], [9.421, 6.954, 12.435], [6.9, 3.509, 10.711], [3.901, 2.796, 23.41], [10.086, 6.615, 18.643], [2.612, 4.549, 23.78], [7.889, 9.431, 16.502], [1.235, 4.548, 22.311], [0.113, 9.798, 22.014], [7.893, 6.291, 21.82], [7.887, 9.793, 21.819], [6.875, 2.774, 17.723], [3.897, 9.796, 23.411], [9.111, 4.934, 16.487], [5.366, 6.297, 22.013], [5.051, 8.046, 23.832], [5.719, 4.983, 16.769], [2.639, 9.796, 21.828], [2.715, 6.1, 15.87], [2.194, 5.7, 17.794], [7.927, 2.64, 19.699], [6.543, 4.192, 20.036], [7.857, 8.045, 23.772], [4.138, 0.983, 16.024], [4.18, 7.301, 16.744], [1.234, 8.049, 22.312], [3.348, 8.143, 19.464], [2.606, 1.046, 23.782], [2.638, 2.282, 16.665], [9.458, 3.873, 19.009], [3.903, 6.296, 23.408], [6.777, 0.998, 20.158], [6.486, 4.548, 22.306], [0.763, 6.147, 15.702], [10.298, 8.049, 23.836], [5.053, 4.547, 23.833], [2.609, 8.049, 23.784], [4.488, 5.948, 19.23], [1.353, 4.603, 20.111], [9.146, 9.796, 23.403], [2.643, 6.3, 21.827], [0.115, 2.798, 22.014], [5.362, 9.798, 22.016], [1.889, 0.54, 17.47], [9.148, 2.797, 23.404], [9.259, 3.526, 13.256], [2.458, 9.966, 19.192], [5.049, 1.047, 23.835], [0.561, 2.646, 19.688], [7.856, 1.049, 23.768], [10.296, 1.047, 23.832], [0.165, 4.985, 17.779], [6.696, 7.758, 17.191], [7.859, 4.549, 23.781], [9.497, 1.455, 19.82], [6.479, 1.048, 22.303], [7.89, 2.805, 21.82], [5.546, 0.998, 17.447], [0.118, 6.299, 22.019], [10.3, 4.546, 23.834], [1.176, 3.127, 17.803], [1.232, 1.048, 22.31], [9.147, 6.295, 23.406], [6.661, 8.72, 14.805], [9.449, 10.725, 16.236], [6.482, 8.048, 22.302], [1.058, 7.901, 20.252], [2.531, 6.311, 19.74], [6.436, 8.407, 20.084], [1.641, 1.009, 20.143], [2.641, 2.794, 21.828], [5.185, 8.078, 18.615], [5.363, 2.798, 22.015], [5.261, 4.252, 18.586], [4.187, 2.605, 18.074], [2.223, 8.95, 15.569], [7.077, 10.217, 18.112], [7.362, 4.069, 16.083], [7.339, 5.885, 14.943], [2.953, 7.243, 11.689], [5.692, 6.508, 11.87], [2.007, 3.181, 13.598], [0.913, 8.912, 18.17], [0.337, 3.504, 14.476], [7.085, 8.754, 12.043], [4.178, 6.44, 14.275], [5.771, 6.971, 15.53], [9.339, 6.552, 15.195], [4.422, 10.096, 18.439], [4.089, 6.223, 12.471], [7.866, 3.013, 14.586], [9.507, 8.168, 16.373], [7.602, 9.825, 19.924], [2.87, 4.064, 15.408], [4.805, 10.18, 13.616], [0.593, 9.732, 16.377], [1.954, 1.505, 14.858], [3.021, 10.383, 14.382]]}, "run_times": ["melt and quench of 2 cells with the learned potential PET-MAD, 64 runs (167 atoms): 3,048 to 6,376 s each on 4 vCPUs (AMD EPYC, Intel Xeon).", "r²SCAN relaxation, 128 runs (167 atoms): 121 to 1,069 s each on 16 vCPUs (AMD EPYC, Intel Xeon).", "HSE06 single point, 2 runs (167 atoms): 649 to 962 s each on 16 vCPUs (Intel Xeon)."]}